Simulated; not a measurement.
{"formula": "PdAuBi6", "space_group": "R-3", "property": "electric field gradients and quadrupole couplings", "method": {"name": "r²SCAN+rVV10", "program": "our DFT code", "known_error": "These runs use's own PAW data, which differ from the ground state's."}, "notes": ["Spin–orbit coupling is left out, which can move the gradients at and beside Au and Bi. In our tests it moved some heavy elements' by next to nothing, and Bi's in Bi₂Se₃ by over half."], "caution": "Some of these results are doubtful; see the notes after them.", "values": {"sites": {"Pd": {"Vzz_1e21_V_per_m2": 1.16, "asymmetry": 0.0, "isotope": "105Pd", "quadrupole_coupling_size_MHz": 18.6, "highest_NQR_line_MHz": 5.57}, "Au": {"Vzz_1e21_V_per_m2": 10.8, "asymmetry": 0.0, "isotope": "197Au", "quadrupole_coupling_size_MHz": 142, "highest_NQR_line_MHz": 71.1}, "Bi": {"Vzz_1e21_V_per_m2": -19.3, "asymmetry": 0.54, "Vzz_axis": "at 16° to its shortest bond (to Pd)", "isotope": "209Bi", "quadrupole_coupling_size_MHz": 197, "highest_NQR_line_MHz": 32.0}}}, "structure": {"cell": {"a": 7.006, "c": 15.675}, "sites": [["Pd", "3a", 0, 0, 0], ["Au", "3b", 0, 0, 0.5], ["Bi", "18f", 0.0104, 0.2917, 0.7489]], "relaxed_in": "r²SCAN+rVV10", "starting_structure": "a calculated one from the Alexandria database"}, "ground_state": {"method": "r²SCAN+rVV10", "program": "our DFT code", "energy_above_hull_meV_per_atom": 64, "magnetic_order": "none"}, "notes_on_the_results": {"notes": ["The gradients are for atoms at rest. Vzz is the tensor's principal value of largest size. A coupling is the size of eQVzz/h, for the isotope's tabulated quadrupole moment Q (Stone, IAEA, INDC(NDS)-0833, 2021, and for Bi arXiv:2503.19488).", "By Löwdin's projections in our DFT code, Bi's p orbital along the axis of Vzz holds 1.09 electrons, and the two across it 1.02 each on average. These counts move charge from anions to cations, so they compare only between sites with like neighbours, and to about 0.03 electron. In our tests an imbalance of under 0.2 electron followed the gradient poorly.", "The gradient at Pd is what is left of large parts that cancel. In our repeats of gradients over 0.3 × 10²¹ V/m² that passed our other checks, our DFT code's and VASP's sizes differed by over a quarter at 3 of 36 sites of Pd.", "The gradient at Au is less sure than the known error says. Those of linear gold(I) were 11 to 38% too small, and those of square-planar gold(III) up to 1.9 mm/s off, most of all where the measured one is near zero.", "At Pd and Au, a coarser mesh of k-points may change the gradient by up to a quarter, or by 0.04 × 10²¹ V/m² where it is small."]}, "run_times": {"this_property": ["Our DFT code, r²SCAN+rVV10 single point with electric field gradients (8 atoms, 13×13×13 k-mesh): 69 s on 16 vCPUs (Intel Xeon).", "Our DFT code, r²SCAN+rVV10 single point with electric field gradients on a coarser k-mesh as a check (8 atoms, 10×10×10 k-mesh): 2.2 min on 4 vCPUs (Intel Xeon).", "Our DFT code, r²SCAN+rVV10 single point (8 atoms, 448 k-points): 14 s on 16 vCPUs (AMD EPYC).", "Together these used 31 vCPU-minutes."]}}